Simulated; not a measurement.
{"formula": "MgInMoO4", "space_group": "Imma", "property": "relaxed structure and formation energy", "method": {"name": "r²SCAN+U (U = 2.7 eV on Mo)", "program": "our DFT code", "known_error": "On oxides and halides with a U in our tests, it missed measured formation enthalpies by 0.03 eV per atom and volumes by 1% on average. Its competing phases and elements may have used any of our builds. Put on one zero, their energies agreed within 0.13 meV per atom in nine of ten, but about one magnetic run in fifty ended in another state."}, "notes": ["The hull is built from a list of measured and predicted phases of these elements, in the same method. Most of those were relaxed by a learned potential and then loosely by DFT, which in a few left the potential's cell as it was.", "The energies of the metals with a U, and of O₂, F₂ and Cl₂, each have a shift that is fitted to measured formation enthalpies.", "A label such as O1 counts that element's sites, in the structure's order.", "The formation energy is relative to hcp Mg, tetragonal In, Mo's fitted energy and O₂'s fitted energy.", "Our list of phases has no other structure of this formula, so none was compared.", "In r²SCAN+U, our DFT code puts Mo₂O₃, of which our lists have no measured sample, 0.2 eV per Mo below a mixture of Mo and MoO₂, with the metal at its fitted energy. VASP, whose U acts on other orbitals, puts it 0.1 eV above. So the energy of a reaction in which trivalent Mo changes its valence is unsure by a few tenths of an eV per Mo, which can bear on the energy above the hull.", "Its gap is called direct or indirect in the zone of the magnetic cell, which is twice as large as the crystal's primitive cell and folds its bands.", "The gap in r²SCAN+U may be too narrow, but a U on Mo or W can also open a gap in a crystal that is really a metal.", "r²SCAN+U can choose the wrong magnetic order, or give one to a crystal that really has none."], "caution": "Some of these results are doubtful; see the notes after them.", "values": {"formation_energy_eV_per_atom": -2.225, "energy_above_hull_meV_per_atom": 28, "band_gap_eV": 2.1, "gap_is_direct": false, "least_direct_gap_eV": 2.22, "density_g_per_cm3": 5.69, "volume_Å3_per_atom": 12.46, "magnetic_order": "antiferromagnetic", "kind_of_order_is_decided_in_this_method": true, "net_moment_μB_per_formula_unit": 0.0, "dimensions_of_bonding": 3, "is_polar": false, "nearest_neighbours_Å": {"Mg–O": 2.0, "Mo–O": 2.15, "In–O": 2.17}, "neighbours": {"Mg": "4 O (2 at 2.00 and 2 at 2.03 Å) [MgO₄ tetrahedron]", "In": "6 O (4 at 2.17 and 2 at 2.19 Å) [InO₆ octahedron, angles 86 to 94°]", "Mo": "6 O (2 at 2.15 and 4 at 2.16 Å) [MoO₆ octahedron]", "O1": "1 Mg at 2.00 Å, 1 Mo at 2.15 Å and 2 In at 2.17 Å", "O2": "1 Mg at 2.03 Å, 2 Mo at 2.16 Å and 1 In at 2.19 Å"}, "shortest_distances_of_other_pairs_Å": {"Mo–Mo": 3.06, "In–Mo": 3.15, "In–In": 3.17, "Mg–In": 3.63, "Mg–Mo": 3.7, "Mg–Mg": 3.79}, "lowest_mixture_of_other_formulas": [{"formula": "MgMo2O4", "space_group": "Fd-3m", "share_of_atoms": 0.5, "formation_energy_eV_per_atom": -2.25, "structure_is_from": "the Materials Project"}, {"formula": "In2O3", "space_group": "Ia-3", "share_of_atoms": 0.357, "formation_energy_eV_per_atom": -1.94, "structure_is_from": "the Materials Project"}, {"formula": "MgO", "space_group": "Fm-3m", "share_of_atoms": 0.143, "formation_energy_eV_per_atom": -3.047, "structure_is_from": "the Materials Project"}], "energy_above_that_mixture_meV_per_atom": 28}, "structure": {"cell": {"a": 6.344, "b": 6.128, "c": 8.976}, "sites": [["Mg", "4e", 0, 0.25, 0.6245], ["In", "4c", 0.25, 0.25, 0.25], ["Mo", "4a", 0, 0, 0], ["O", "8h", 0, 0.0089, 0.2393], ["O", "8i", 0.2397, 0.25, 0.0063]], "relaxed_in": "r²SCAN+U (U = 2.7 eV on Mo)", "before_relaxation": {"source": "a calculated one from the Alexandria database", "space_group": "Imma", "cell": {"a": 6.371, "b": 6.395, "c": 8.998}, "sites": [["Mg", "4e", 0, 0.25, 0.6259], ["In", "4c", 0.25, 0.25, 0.25], ["Mo", "4a", 0, 0, 0], ["O", "8h", 0, 0.011, 0.2427], ["O", "8i", 0.2345, 0.25, 0.0035]]}}, "notes_on_the_results": {"notes": ["DFT reaches this structure both by itself and after a learned potential has taken the relaxation's first steps. No distortion of lower symmetry was looked for, except any that an order of spins or orbitals brings, so the crystal may be unstable against one.", "Through its 4 O, Mg shares corners with 6 In and 6 Mo. Through its 6 O, In shares edges with 2 In and 4 Mo, and corners with 6 Mg. Through its 6 O, Mo shares edges with 4 In and 2 Mo, and corners with 6 Mg.", "Occupations of the d shells' natural orbitals, out of 1 for each spin, with U = 2.7 eV on Mo: Mo, majority 0.99 × 2, 0.97, 0.30 × 2 and minority 0.26, 0.25, 0.13, 0.10, 0.09.", "A U works against bonds between atoms of Mo or W, and favours moments in their place. In our tests the U stretched the Mo–Mo pairs of four halides 0.6 to 0.7 Å beyond their measured lengths, which r²SCAN alone missed by 0.2 to 0.3. It stretched two other crystals' by 0.2, and left several as they were. In this crystal, atoms of Mo or W have moments, and their polyhedra share edges or faces. Not all such neighbours really bond. But if these do, their moments, their couplings and the gap may be false, and a form with shorter bonds may be more stable. An oxide may also seem much more stable than it is: of 36 with such moments, the U lowered the energy above the hull in 28, and by over 100 meV per atom in 11."]}, "run_times": {"relaxation_and_ground_state": ["The learned potential PET-MAD, first guess at the structure, which DFT may not use (14 atoms): 20 s on 4 vCPUs (Intel Xeon).", "Our DFT code, r²SCAN+U single point, 9 runs: from 8 s (14 atoms, 4×4×4 k-mesh, light settings) to 19 s (28 atoms, 36 k-points, spin-polarised, light settings) on 4 vCPUs (AMD EPYC), summing to 2.1 min.", "Our DFT code, r²SCAN+U single point, 8 runs (spin-polarised): from 8 s (28 atoms, 32 k-points, light settings) to 20 s (56 atoms, 16 k-points, light settings) on 16 vCPUs (AMD EPYC), summing to 1.8 min.", "Our DFT code, r²SCAN+U search for the lowest filling of the orbitals (14 atoms, 16 k-points, spin-polarised, light settings): 27 s on 4 vCPUs (AMD EPYC).", "Our DFT code, r²SCAN+U relaxation, 4 runs (spin-polarised): from 10 s (14 atoms, 4×4×4 k-mesh, 2 steps) to 28 s (14 atoms, 240 k-points, 9 steps) on 16 vCPUs (AMD EPYC), summing to 84 s.", "Our DFT code, r²SCAN+U relaxation (14 atoms, 3×3×3 k-mesh, spin-polarised, 5 steps): 16 s on 4 vCPUs (AMD EPYC).", "Our DFT code, r²SCAN+U single point with band energies, 2 runs (28 atoms, 108 k-points, spin-polarised): 20 s (bands at 18 k-points) and 40 s (bands at 78 k-points) on 16 vCPUs (AMD EPYC).", "Together these used 79 vCPU-minutes."]}}